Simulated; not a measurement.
{"property": "XPS core-level shifts at a defect", "host": "β-Si₃N₄", "formula": "Si3N4", "space_group": "P6_3/m", "defect": "Mg on a site of Si next to Si on a site of N", "symbol": "Mg_Si–Si_N(-1)", "charge": -1, "series": ["Core-level shifts of Mg in β-Si₃N₄", "Core-level shifts of the host's atoms around a guest on a site of Si next to Si on a site of N in β-Si₃N₄"], "method": "Every value is calculated by DFT, and not measured, in the plane-wave PAW program VASP 6.6.1. The cell has 168 sites, on a lattice from r²SCAN in our DFT code, with one mean-value k-point, a cutoff of 410 eV and the PAW files Mg_GW, N and Si_GW. The start is the lowest state of this charge in an earlier search of many sites, shapes and spins, in r²SCAN and HSE06. Its relaxation is in the meta-GGA r²SCAN, as a closed shell. That state's bonds, charges and core levels are used to choose at most three atoms, within 5.5 Å of the defect. On that structure, r²SCAN, the screened hybrid HSE06 and the GGA PBEsol give each one's binding energy as the difference of two total energies (ΔSCF), without and with a whole core hole. Its electron leaves the cell, the valence electrons relax, and the atoms and the other core electrons are held. The hole has no spin, and there is no spin–orbit coupling. Such an energy holds a constant of the PAW file, so only its shift is given, from a reference in the same supercell. Our own code aligns each cell with the perfect one by its far atoms' core levels, and takes out the potential of a charged defect's images, as Kumagai and Oba's point charges (Phys. Rev. B 89, 195205) in the crystal's calculated static permittivity. Bader charges are from critic2, with the smooth valence density summed in the whole density's basins, so they can differ from all-electron ones. The warm-ups start from neutral atoms' density, which in a charged cell draws a harmless warning from VASP's mixer (BRMIX).", "definitions": "A positive shift is to a higher binding energy. It's that between two peaks of one sample, with one Fermi level, in the limit of few defects. A defect that moves the Fermi level also moves all the peaks together, which isn't counted. A charged defect's own potential is counted, with no screening by free carriers or by a nearby defect of the other sign. The initial-state part is from the Kohn–Sham core level in the ground state, and the screening part is the rest, which is negative where the electrons screen the hole better than at the reference. The final state is the one that an SCF with a closed shell reached, and there are no satellites, widths or intensities. Few atoms lie beside a dilute defect, so a shift doesn't show that its peak could be seen. A small v is a vacancy.", "lab_check": "This method missed its lab check, whose mark was a mean miss of 25%. On 36 shifts of a host's atom with one or two known bonds changed, r²SCAN's mean miss was 0.63 eV, or 56% of the measured shifts' mean size (59% in HSE06 and 52% in PBEsol). Of the 34 that were measured at 0.3 eV or more, it gave 33 the right sign and 1 almost no shift, but it gave the smaller shift of Si–H in silicon the wrong sign. All are lines of O, C, Si, Ge or As, so no metal's line was checked, and none was measured at a lone defect in a bulk crystal. They are of the same bond at a surface, at an interface or in a film, where its strain, screening and charge differ. Our shift was too large in 13 of the 14 where our defect was charged (mostly O–H), and too small in 15 of the 22 where it was neutral. On 6 shifts between two forms of a guest, mostly in heavily doped or implanted samples, r²SCAN's mean miss was 2.55 eV (89%), with every sign right. Most of that miss is from two shifts in SiO₂ between forms of opposite charge, which it made about 2.5 times too large.", "known_error": "In our tests in r²SCAN, a cell about twice as large moved 35 shifts at 16 charged defects by a mean 0.02 eV (1.5% of their mean size) and at most 0.08, and 12 shifts at 6 neutral ones by a mean 0.04 eV (6%) and at most 0.15, at a deep defect in silicon. A cutoff of 600 eV with harder PAW files for the light elements moved 20 shifts by a mean 0.01 eV (0.7%). Like atoms' core levels in the perfect cells differ by up to 0.04 eV, and mostly by under 0.01, so a shift of under 0.1 eV means little. Searching 61 defects again, with three times the random moves, found a lower state at 7 of their 183 stable charges (4%).", "notes": ["In our test on one pair of gas molecules, the frozen core of this PAW file for Mg made the Mg 2p shift 13% larger than all-electron ΔSCF's in PySCF.", "In our tests on a few gas molecules, the frozen core of this PAW file for Si made Si 2p shifts about 10% larger than all-electron ΔSCF's in PySCF with bonds to F or Cl, and about 20% with bonds to O."], "lines": [{"line": "Mg 2p", "atom": "Mg1", "which": "the defect's own Mg", "neighbours_in_r²SCAN": "4 N at 1.92 to 2.50 Å and 1 Si at 2.50 Å", "Bader_charge_in_r²SCAN_e": 1.61, "against": "the line of Mg_Si(-2) in the same crystal", "shift_eV": {"r²SCAN": 1.16, "HSE06": 1.19, "PBEsol": 1.14}, "agreement_between_methods": "The three methods agree on the sign. They span 0.05 eV, or 4% of their mean size.", "parts_in_r²SCAN_eV": {"initial_state": 1.32, "screening": -0.16}, "alignment_and_images_included_in_r²SCAN_eV": 0.51, "reference_sites_in_r²SCAN": [{"neighbours": "4 N at 1.94 to 1.95 Å", "Bader_charge_e": 1.61}]}, {"line": "Si 2p", "atom": "Si2", "which": "part of the defect itself, on no site of Si's own or sharing one", "neighbours_in_r²SCAN": "2 N at 2.11 to 2.71 Å, 2 Si at 2.18 to 2.19 Å and 1 Mg at 2.50 Å", "Bader_charge_in_r²SCAN_e": 1.06, "against": "the line of Si in the perfect crystal", "shift_eV": {"r²SCAN": -4.34, "HSE06": -4.21, "PBEsol": -3.91}, "agreement_between_methods": "The three methods agree on the sign. They span 0.43 eV, or 10% of their mean size.", "parts_in_r²SCAN_eV": {"initial_state": -3.76, "screening": -0.58}, "alignment_and_images_included_in_r²SCAN_eV": -0.36, "reference_sites_in_r²SCAN": [{"neighbours": "4 N at 1.73 to 1.74 Å", "Bader_charge_e": 3.08}]}, {"line": "N 1s", "atom": "N5", "which": "the N whose bonds the defect changes most, or one of several such, which is on or near a site of its own, 1.9 Å from the nearest part of the defect", "neighbours_in_r²SCAN": "2 Si at 1.63 to 1.64 Å and 1 Mg at 1.94 Å", "Bader_charge_in_r²SCAN_e": -2.28, "against": "the line of N on the same kind of site in the perfect crystal", "shift_eV": {"r²SCAN": -2.39, "HSE06": -2.41, "PBEsol": -2.26}, "shift_from_the_mean_line_of_all_its_sites_eV": {"r²SCAN": -2.29, "HSE06": -2.31, "PBEsol": -2.16}, "agreement_between_methods": "The three methods agree on the sign. They span 0.15 eV, or 6% of their mean size.", "parts_in_r²SCAN_eV": {"initial_state": -2.22, "screening": -0.17}, "alignment_and_images_included_in_r²SCAN_eV": -0.36, "reference_sites_in_r²SCAN": [{"is_this_atom's": true, "share": 0.75, "neighbours": "3 Si at 1.73 to 1.74 Å", "Bader_charge_e": -2.31, "shift_from_the_mean_eV": 0.1}, {"share": 0.25, "neighbours": "3 Si at 1.73 Å", "Bader_charge_e": -2.31, "shift_from_the_mean_eV": -0.3}]}], "structure_in_r²SCAN": {"shape": "One Mg lies between the sites, with 4 N at 1.92 to 2.50 Å and 1 Si at 2.50 Å. One Si lies 0.58 Å from a 3-fold site of N, with 2 N at 2.11 to 2.71 Å, 2 Si at 2.18 to 2.19 Å and 1 Mg at 2.50 Å. A 4-fold site of Si is empty, 1.03 Å from the Mg and 1.51 Å from the Si. Those two atoms are 2.50 Å apart. The site of N that holds Si is of kind 2 of 2, which has 3 Si at 1.73 Å in the perfect crystal.", "largest_force_eV_per_Å": 0.02, "triplet_above_the_closed_shell_at_this_structure_and_k_point_eV": 1.69, "nearest_and_most_shifted_atoms": {"columns": "atom, x, y and z (Å from the defect's middle), Bader charge (e), and initial-state shift (eV; Mg 2p, N 1s and Si 2p) from its own site in the perfect crystal, or for one of the defect's own atoms from its reference", "rows": ["Mg1 1.070 0.446 -0.151 +1.61 +1.32", "Si2 -1.197 -0.485 0.323 +1.06 -3.76", "N3 0.032 2.062 -0.184 -2.29 -2.22", "N4 1.102 -0.509 -1.828 -2.28 -2.13", "N5 1.218 -0.469 1.552 -2.28 -2.22", "N6 -1.471 -0.629 2.410 -2.30 +1.23", "Si7 -3.077 0.512 -0.135 +1.78 -1.31", "Si8 -1.649 -2.580 -0.137 +1.81 -1.25", "N9 3.332 -0.630 -0.175 -2.34 -0.16", "Si10 2.596 -1.199 -1.697 +3.08 -0.90", "Si11 2.662 -1.215 1.366 +3.08 -0.92", "Si12 0.212 0.075 2.717 +3.07 -0.65", "Si13 0.159 0.045 -3.058 +3.09 -0.91", "N14 -3.122 1.472 1.324 -2.32 -0.52", "Si15 -0.098 2.806 1.276 +3.09 -1.01", "Si16 -0.089 2.802 -1.643 +3.09 -1.10"]}, "references": {"Mg_Si(-2)": "One Mg lies on a 4-fold site of Si, with 4 N at 1.94 to 1.95 Å."}, "primitive_cell_Å": ["0.0000 0.0000 -2.9061", "3.8027 -6.5865 0.0000", "-7.6055 0.0000 0.0000"], "supercell_matrix": [[0, 2, 1], [0, 1, -1], [-4, -1, 0]], "nearest_image_Å": 13.2}, "run_times": ["r²SCAN relaxation in VASP, with core levels and a triplet's single point, 2 runs (168 atoms): 737 to 904 s each on 16 vCPUs (AMD EPYC, Intel Xeon).", "r²SCAN relaxation of the perfect cell in VASP, with core levels and Bader charges (168 atoms): 447 s on 16 vCPUs (AMD EPYC).", "r²SCAN single point in VASP, and its Bader charges in critic2, 3 runs (168 atoms): 245 to 286 s each on 16 vCPUs (AMD EPYC, Intel Xeon).", "r²SCAN single points without a core hole and with each, in VASP, from a semilocal warm-up, 4 runs (168 atoms): 382 to 1,512 s each on 16 vCPUs (AMD EPYC, Intel Xeon).", "HSE06 single point without a core hole, in VASP, from a semilocal warm-up, 3 runs (168 atoms): 684 to 850 s each on 16 vCPUs (AMD EPYC, Intel Xeon).", "HSE06 single point with a core hole, in VASP, from a semilocal warm-up, 7 runs (168 atoms): 758 to 1,141 s each on 16 vCPUs (AMD EPYC, Intel Xeon).", "PBEsol single points without a core hole and with each, in VASP, from a semilocal warm-up, 4 runs (168 atoms): 148 to 365 s each on 16 vCPUs (AMD EPYC, Intel Xeon).", "PBEsol single point without a core hole, in VASP, from a semilocal warm-up (168 atoms): 168 s on 16 vCPUs (AMD EPYC)."]}